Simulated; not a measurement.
{"formula": "Ta6CrMn5", "space_group": "Cmmm", "property": "electric field gradients and quadrupole couplings", "method": {"name": "r²SCAN", "program": "dft", "known_error": "In our tests on 74 crystals, none a known magnet or with a U, 83 quadrupole couplings lay typically 10% from the measured ones, but small ones can be far off, and in four salts with nearly degenerate d orbitals Fe's Mössbauer splittings were mostly 1.6 to 3 times too large."}, "notes": ["The gradients are for atoms at rest. Vzz is the tensor's principal value of largest size. A coupling is the size of eQVzz/h, for the isotope's tabulated quadrupole moment Q (Stone, IAEA, INDC(NDS)-0833, 2021). A site's number counts its element's sites in the structure's order.", "Spin–orbit coupling is left out, which can move the gradients at and beside Ta. In our tests it moved some heavy elements' by next to nothing, and Bi's in Bi₂Se₃ by over half.", "The gradients are those of the magnetic state, whose order, uneven filling of the orbitals or slight distortion can give a site a gradient or an asymmetry that the structure's symmetry forbids. Where it makes a site's atoms differ, the largest is given. An NQR line leaves out the hyperfine field of that order, which would split it.", "The remaining notes are on the crystal's structure and ground state.", "r²SCAN puts the magnetic metals Cr, Fe and Co too low in energy beside many of their compounds, so one that has been made can seem unstable, most of all where that element is among its competing phases."], "caution": "Some of these results are doubtful; see the notes after them.", "values": {"sites": {"Ta1": {"Vzz_1e21_V_per_m2": null}, "Ta2": {"Vzz_1e21_V_per_m2": null}, "Cr": {"Vzz_1e21_V_per_m2": null}, "Mn1": {"Vzz_1e21_V_per_m2": -1.41, "asymmetry": 0.16, "Vzz_axis": "along c", "isotope": "55Mn", "quadrupole_coupling_size_MHz": 11.3, "highest_NQR_line_MHz": 3.36}, "Mn2": {"Vzz_1e21_V_per_m2": 0.76, "asymmetry": 0.1, "Vzz_axis": "along c", "isotope": "55Mn", "quadrupole_coupling_size_MHz": 6.07, "highest_NQR_line_MHz": 1.82}, "Mn3": {"Vzz_1e21_V_per_m2": -0.07, "asymmetry": 0.11, "Vzz_axis": "along a", "isotope": "55Mn", "quadrupole_coupling_size_MHz": 0.541, "highest_NQR_line_MHz": 0.162}}}, "structure": {"cell": {"a": 4.312, "b": 12.946, "c": 6.102}, "sites": [["Ta", "4k", 0, 0, 0.2502], ["Ta", "8n", 0, 0.3332, 0.25], ["Cr", "2b", 0.5, 0, 0], ["Mn", "2c", 0.5, 0, 0.5], ["Mn", "4i", 0, 0.1674, 0], ["Mn", "4j", 0, 0.1671, 0.5]], "relaxed_in": "r²SCAN", "starting_structure": "a calculated one from the Alexandria database"}, "ground_state": {"method": "r²SCAN", "program": "dft", "energy_above_hull_meV_per_atom": 18, "magnetic_order": "ferromagnetic", "kind_of_order_is_decided_in_this_method": false}, "notes_on_the_results": {"notes": ["In 10²¹ V/m², Vzz comes out as −0.67 (asymmetry 0.40) at Ta1, −0.43 (asymmetry 0.31) at Ta2 and +0.07 (asymmetry 0.84) at Cr. That isn't given as a value, since it changes much with the k-points.", "At Mn2, a coarser mesh of k-points changes the gradient by 7%.", "At Mn3, a coarser mesh of k-points changes the gradient by 49%.", "By Löwdin's projections, Mn1's d orbitals hold 5.98 electrons, and dxy + dx²−y² − (dxz + dyz)/2 − dz² is −0.01, with z along the axis of Vzz; Mn2's d orbitals hold 5.98 electrons, and dxy + dx²−y² − (dxz + dyz)/2 − dz² is +0.01, with z along the axis of Vzz; Mn3's d orbitals hold 5.99 electrons, and dxy + dx²−y² − (dxz + dyz)/2 − dz² is 0.00, with z along the axis of Vzz. These counts move charge from anions to cations, so they compare only between sites with like neighbours, and to about 0.03 electron. A positive imbalance makes Vzz more positive, but uneven p orbitals, which aren't counted, often outweigh it.", "Where the asymmetry is near 1, Vzz's sign and axis say little.", "The remaining notes are on the crystal's structure and ground state.", "The magnetic order is undecided, since the lowest states are too close to rank with confidence. DFT often gives a metal weak moments that the real one lacks, so this one's may not be real."]}, "run_times": {"this_property": ["r²SCAN single point with electric field gradients, 2 runs (12 atoms, spin-polarised): 56 s (540 k-points) and 66 s (1,050 k-points) on 16 vCPUs (AMD EPYC).", "r²SCAN single point (12 atoms, 540 k-points, spin-polarised): 77 s on 16 vCPUs (AMD EPYC).", "Together these used 53 vCPU-minutes."]}}